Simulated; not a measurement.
{"property": "adsorption energy", "adsorbate": "HNMe2", "adsorbate_name": "dimethylamine", "adsorbate_formula": "C2H7N", "surface": "bare bixbyite In₂O₃(111)", "series": ["Adsorption of HNMe2 on bare oxides, changing the oxide", "Adsorption of HNMe2 on bixbyite In₂O₃(111), changing how the surface is ended"], "definition": "The energy of the slab with one adsorbate, less those of the relaxed clean slab and the free adsorbate, so that a negative one means binding. It has no zero-point, thermal or spin–orbit term.", "method": "Plane-wave PAW DFT, with a dipole correction and Gaussian smearing of 0.01 eV, extrapolated to none. r²SCAN+rVV10 relaxed the slabs at a cutoff of 570 eV with the Γ point. rev-vdW-DF2, RPBE-D3, HSE06-D3 and ωB97M-V are self-consistent single points on those structures, at 510 eV (570 for ωB97M-V). D3 is the dftd3 library's, with zero damping for RPBE and Becke–Johnson damping for HSE06. The free adsorbate is in a box, at Γ, relaxed from a conformer that the learned potential OrbMol chose. The DFT code's cutoffs are the middle of a smooth edge, and its single points have its search for lower electronic states. The slab's runs have no spin, and that with the adsorbate was tested for a magnetic state.", "slab": "The slab was cut from the bulk crystal, with 3 trilayers, of which the lowest is held. Its back is bare and relaxed. Its cell has 72 O and 48 In, and one adsorbate on one side, which is 0.56 per nm².", "search": "The learned potential PET-MAD with D3 proposed poses from 80 starts and 48 further moves. DFT took a few steps in 10 trials, and went on to relax 4. The search was for the whole molecule, and didn't look for its reactions, whose products may lie much lower. Starts were put in contact, so a barrier may lie between the gas and a structure here.", "known_errors": "Against 25 measured energies of small molecules on bare MgO, TiO₂ and ZnO, r²SCAN+rVV10 passed our check. It missed them by 0.12 eV on average (20% of their mean), always binding too strongly, and changes between like cases by 0.08 eV (23%). The other methods' errors in the energies were 9% in rev-vdW-DF2, 17% in RPBE-D3, 24% in HSE06-D3 and 19% in ωB97M-V. In 76 adsorptions of molecules on silicon and, less often, its oxide and nitride, mostly weak ones, the mean differences from our values corrected to CCSD(T) were 8% (0.05 eV) for r²SCAN+rVV10, 10% for rev-vdW-DF2, 12% for ωB97M-V, 15% for RPBE-D3 and 17% for HSE06-D3. In 70 random cases, two searches that were at least as thorough as this one differed by over 0.05 eV in five (by up to 1.2 eV, or about 50%), and in a sixth only one of them found a minimum with the molecule whole. So a lower structure is missed in a few per cent or more. In 25 cases, 1.3 to 2 times the area moved the energy by 0.02 eV on average (1%), and 0.19 at most. In 27 cases on nine crystalline faces, a slab half as thick again moved it by 0.01 eV on average (1%) and 0.08 at most, but on rutile TiO₂(110) the thickness moved it by up to 0.3 eV (12%).", "adsorption_energy_eV": {"r²SCAN+rVV10": -1.43, "rev-vdW-DF2": -1.21, "RPBE-D3": -1.13, "HSE06-D3": -1.39, "ωB97M-V": -1.43}, "agreement": "The 5 functionals agree on the sign. They span 0.30 eV, or 21% of r²SCAN+rVV10's value.", "log10_of_the_desorption_rate_per_s": {"about": "Only an estimate, which takes the binding energy for the barrier. Its prefactor of 1e16 per second is assumed, and could be off by two or three powers of ten. Each 0.1 eV of error in the energy is about another, and r²SCAN+rVV10 mostly binds too strongly, so the true rate is probably higher, and may lie outside the range. A reaction may come first.", "150 °C": {"r²SCAN+rVV10": -1, "range_over_the_functionals": [-1, 3]}, "300 °C": {"r²SCAN+rVV10": 3, "range_over_the_functionals": [3, 6]}}, "in_r²SCAN+rVV10": {"geometry": {"about": "A bond here is a distance within 0.4 Å of the sum of two covalent radii, or 0.3 Å with H.", "binding": "Its N is bonded to 1 In of the surface.", "bonds_to_the_surface": {"adsorbate N (which had bonds to 2 C and 1 H) to surface In (which had bonds to 5 O)": {"ang": [2.33], "bond_index_ICOBI": [0.35]}}, "height_of_its_lowest_N_over_the_outermost_O_ang": 1.06, "its_most_changed_bonds_free_and_adsorbed_ang": {"C–N": [[1.452, 1.47], [1.452, 1.467]], "C–H": [[1.103, 1.092], [1.103, 1.095], [1.09, 1.094], [1.092, 1.095]]}, "angles_free_and_adsorbed_deg": {"at its bonded N": [[109.4, 109.4, 112.1], [108.0, 110.4, 112.2]]}, "largest_move_in_the_slab_but_for_H_ang": {"O": 0.15}, "shortest_distance_to_its_periodic_images_ang": 10.61}, "parts_of_the_energy_eV": {"straining_the_slab": 0.15, "straining_the_adsorbate": 0.02, "joining_the_two_in_those_shapes": -1.6}, "rVV10's_term_within_the_whole_eV": -0.32, "bader_charges_e": {"net_on_the_adsorbate's_atoms": 0.11, "at_its_closest_bonds_before_and_after": {"adsorbate N (which had bonds to 2 C and 1 H)": [-1.03, -1.08], "surface In (which had bonds to 5 O)": [1.89, 1.92]}}, "dipole_of_the_free_adsorbate_debye": 0.97, "shift_of_the_vacuum_level_on_adsorption_eV": -0.52, "structure": {"about": "In Å, from the slab's nearest atom, with z along the outward normal.", "cell_ang": [[14.324, 0.0, 0.0], [-7.162, 12.405, 0.0], [0.0, 0.0, 29.0]], "adsorbate": ["C 1.18 -1.06 2.79", "N 0.38 0.07 2.30", "C 0.87 1.36 2.82", "H 0.71 -2.00 2.49", "H 2.19 -1.00 2.36", "H 1.27 -1.05 3.88", "H -0.58 -0.08 2.58", "H 0.26 2.17 2.44", "H 1.90 1.51 2.49", "H 0.85 1.38 3.92"], "nearest_atoms_of_the_slab": ["In 0.00 0.00 0.00", "O 0.36 -4.03 1.24", "O -1.71 -1.11 0.71", "O 1.91 0.93 -0.26", "O 4.11 2.20 0.76", "In 2.09 -3.32 0.25", "In 2.40 3.06 -0.12", "O 0.63 -2.01 -0.60", "O 3.54 -1.82 -0.37", "In 4.02 0.22 0.09", "O -1.61 1.53 -0.07", "In -1.25 -3.09 0.12", "O 0.66 4.21 -0.11", "In -1.47 3.61 -0.09", "In -3.32 0.01 0.12"]}}, "orbital_levels_from_the_vacuum_eV": {"about": "A thin slab's edges differ from a thick crystal's, and may be those of either face. An empty level within 1.2 eV of the vacuum is left out.", "r²SCAN+rVV10": {"clean_slab_over_the_whole_zone": {"highest_filled": -6.5, "lowest_empty": -5.09}, "free_adsorbate": {"highest_filled": -5.28}, "with_the_adsorbate_on_the_mesh": {"highest_filled": -5.99, "lowest_empty": -4.55, "shares_of_those_on_the_adsorbate": [0.0, 0.02]}}, "HSE06": {"clean_slab_over_the_whole_zone": {"highest_filled": -7.18, "lowest_empty": -4.79}, "free_adsorbate": {"highest_filled": -6.07}, "with_the_adsorbate_on_the_mesh": {"highest_filled": -6.68, "lowest_empty": -4.26, "shares_of_those_on_the_adsorbate": [0.0, 0.02]}}}, "runs_below": "They are those on the slab with its adsorbate, and any that ran out of memory. The references' had like inputs, and are left out with their warnings. The first steps were stopped after six on purpose, which the DFT code can call a failure.", "run_times": ["search for poses with the learned potential PET-MAD-S 1.6.0 and D3 (130 atoms): 820 s on 16 vCPUs (Intel Xeon).", "r²SCAN+rVV10 first steps from several poses in the DFT code, 3 runs (130 atoms): 403 to 749 s each on 8 vCPUs (AMD EPYC).", "r²SCAN+rVV10 relaxation, 4 runs (130 atoms): 54 to 70 s each on 8 vCPUs (AMD EPYC).", "r²SCAN+rVV10 single point, 2 runs (130 atoms): 131 to 223 s each on 16 vCPUs (AMD EPYC).", "rev-vdW-DF2 and RPBE single points (130 atoms): 90 s on 8 vCPUs (AMD EPYC).", "HSE06 single point (130 atoms): 16 s on one H200.", "ωB97M-V single point (130 atoms): 30 s on one H200."]}